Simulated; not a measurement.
{"formula": "CsLaSeS", "space_group": "R3m", "property": "spin–orbit splittings at the band edges", "method": {"name": "r²SCAN with spin–orbit coupling", "program": "dft", "known_error": "In our tests on 11 semiconductors with no atom heavier than tellurium, r²SCAN's split-off energies were typically 5% under the measured ones (in Carrier and Wei, arXiv:cond-mat/0403409), while its gaps are usually too narrow, and its spin splittings have had only one test against measurement (Sakano et al., arXiv:1205.3005)."}, "notes": ["The bands, and so the gap, were made self-consistent with spin–orbit coupling, with no atom moved.", "Coordinates of k are in the reciprocal axes of the conventional cell.", "The remaining notes are on the crystal's structure and ground state.", "The gap in r²SCAN+rVV10 is typically 20 to 30% too narrow, by our tests."], "values": {"r²SCAN_gap_without_the_coupling_eV": 2.6, "r²SCAN_gap_with_the_coupling_eV": 2.5, "valence_top_at": "Γ", "conduction_bottom_at": "zone-boundary point k = (0, 0.5, 1)", "valence_split_off_energy_eV": 0.28, "valence_spin_splitting_meV": 0, "valence_spin_splitting_coefficient_α_eV_Å": "under 0.05", "conduction_spin_splitting_meV": 0, "conduction_spin_splitting_coefficient_α_eV_Å": "under 0.05"}, "structure": {"cell": {"a": 4.38, "c": 24.534}, "sites": [["Cs", "3a", 0, 0, 0], ["La", "3a", 0, 0, 0.4954], ["Se", "3a", 0, 0, 0.2296], ["S", "3a", 0, 0, 0.7688]], "relaxed_in": "r²SCAN+rVV10", "starting_structure": "a calculated one from the Open Quantum Materials Database"}, "ground_state": {"method": "r²SCAN+rVV10", "program": "dft", "energy_above_hull_meV_per_atom": 5, "magnetic_order": "none"}, "notes_on_the_results": {"notes": ["Without the coupling, the valence edge at Γ has three levels within 196 meV. With it, the second pair of levels there lies 116 meV lower than the first, and the third 389 meV lower. That fits one threefold level which the crystal field has split, with a split-off energy of 282 meV, though the levels' orbitals weren't examined.", "Without the coupling, the conduction edge isn't a threefold level that lies clear of the other bands, so it gets no split-off energy.", "Spins at the valence edge: the band's two branches lie within 1 meV of each other. Near Γ they have no splitting that is linear in k, or one with a coefficient under 0.05 eV Å.", "Spins at the conduction edge: the band's two branches lie within 1 meV of each other. Near the zone-boundary point k = (0, 0.5, 1) they have no splitting that is linear in k, or one with a coefficient under 0.05 eV Å. The fit gives about 0.021, which is too small to be resolved here."]}, "run_times": {"this_property": ["r²SCAN single point, 2 runs (4 atoms): 6 s (81 k-points) and 10 s (338 k-points) on 4 vCPUs (Intel Xeon).", "r²SCAN single point with band energies, 2 runs (4 atoms, 81 k-points): 7 s (bands at 8 k-points) and 10 s (bands at 51 k-points) on 4 vCPUs (Intel Xeon).", "r²SCAN+SOC single point with band energies (4 atoms, 81 k-points, with a search for the band edges over many further k-points): 6 s on 16 vCPUs (AMD EPYC).", "Together these used 3.8 vCPU-minutes."]}}